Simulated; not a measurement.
{"formula": "Ti2Pt2GaSb", "space_group": "I-42d", "property": "surface energy and band edges", "of": {"face": "(1 0 1)", "termination": "half a plane of Pt, with TiSb at 0.70 Å, Pt at 1.41 Å and TiGa at 2.06 Å beneath it as cut"}, "method": {"name": "r²SCAN on a slab, with HSE06 for the band edges that are marked so", "program": "dft", "known_error": "In our tests on ten faces, ionisation energies were on average 0.4 eV off in HSE06 and 0.8 in r²SCAN, and up to 1.1 and 1.7 too low (MgO), and seven faces' affinities 0.3 and 0.4 eV off on average, and up to 0.9 and 1.2; the surface energy is untested."}, "notes": ["The band edges are the crystal's own, and leave out the face's states in the gap.", "The cut leaves half of one plane on each side, and a face that ends in a whole plane can have very different values.", "The cut breaks 9.7 Ti–Pt (2.56 to 2.71 Å), 9.7 Ti–Sb (3.04 to 3.11 Å), 7.3 Pt–Sb (2.67 Å), 4.8 Ti–Ga (3.04 Å) and 2.4 Pt–Ga (2.60 Å) bonds per nm², for the two new faces together.", "The slab is bare and stoichiometric. A learned potential (PET-OMat) chose its cut and starting positions, from which r²SCAN relaxed it, with its middle held. A reconstruction may have been missed.", "The remaining notes are on the crystal's structure and ground state.", "In an intermetallic compound, boride, carbide or silicide of a transition metal, the gap in r²SCAN can be too wide as well as too narrow.", "With spin–orbit coupling a gap in r²SCAN is usually too narrow, so it needn't be nearer the real one than the gap without."], "structure": {"cell": {"a": 6.087, "c": 12.15}, "sites": [["Ti", "8c", 0, 0, 0.2438], ["Pt", "8d", 0.2412, 0.25, 0.125], ["Ga", "4a", 0, 0, 0], ["Sb", "4b", 0, 0, 0.5]], "relaxed_in": "r²SCAN", "starting_structure": "a calculated one from the Open Quantum Materials Database", "slab": {"atoms": 72, "thickness_A": 16.3, "surface_cell": {"a": 6.09, "b": 13.59, "gamma": 90.0}}}, "values": {"surface_energy_J_per_m2": 1.83, "ionisation_energy_eV": 4.59, "electron_affinity_eV": 3.66, "ionisation_energy_hse06_eV": 4.73, "electron_affinity_hse06_eV": 3.31, "gap_at_face_eV": 0.19, "filled_surface_states_above_valence_top_eV": 0.24, "empty_surface_states_below_conduction_bottom_eV": 0.49, "tensile_surface_stress_averaged_over_directions_N_per_m": 2.1, "outer_atoms_move_out_from_slab_middle_A": {"Pt": -0.29}}, "ground_state": {"method": "r²SCAN", "program": "dft", "energy_above_hull_meV_per_atom": 0, "magnetic_order": "none"}, "notes_on_the_results": {"notes": ["The values leave out spin–orbit coupling, which takes the crystal's gap from 0.92 to 0.81 eV, and can move both band edges.", "Another cut of this face gives 1.83 J/m², as the mean of its two sides."]}, "run_times": {"this_property": ["The learned potential PET-OMat, first guess at the structure, which DFT may not use (12 atoms): 7 s on 4 vCPUs (Intel Xeon).", "The learned potential PET-OMat, screening and relaxations of candidate slabs, 3 runs (at most 128 atoms): from 38 s (1 face) to 5.2 min (13 faces) on 16 vCPUs (AMD EPYC), summing to 6.8 min.", "r²SCAN single point, 21 runs: from 26 s (24 atoms, 20 k-points, cell with vacuum) to 6.6 min (60 atoms, 56 k-points, cell with vacuum) on 16 vCPUs, summing to 39 min.", "r²SCAN single point, 7 runs: from 47 s (12 atoms, 150 k-points) to 2.3 min (24 atoms, 105 k-points) on 4 vCPUs (Intel Xeon), summing to 9.2 min.", "r²SCAN relaxation in a fixed cell, 13 runs (cell with vacuum): from 33 s (24 atoms, 12 k-points, 6 steps) to 3.5 min (60 atoms, 25 k-points, 6 steps) on 16 vCPUs, summing to 15 min.", "HSE06 single point with band energies (12 atoms, 75 k-points, bands at 1 k-point): 46 s on 16 vCPUs (Intel Xeon).", "r²SCAN single point with band energies (12 atoms, 75 k-points, bands at 1 k-point): 20 s on 4 vCPUs (Intel Xeon).", "r²SCAN single point with band energies, 3 runs (cell with vacuum): from 77 s (36 atoms, 20 k-points, bands at 20 k-points) to 4.5 min (72 atoms, 15 k-points, bands at 14 k-points) on 16 vCPUs (Intel Xeon), summing to 9.8 min.", "HSE06 single point, 5 runs (cell with vacuum): from 2.5 min (24 atoms, 9 k-points) to 9.8 min (48 atoms, 6 k-points) on 16 vCPUs (Intel Xeon), summing to 25 min.", "Together these used 26 vCPU-hours.", "These runs were for 5 cuts of its faces together."]}}